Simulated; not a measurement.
{"formula": "La2MnTiS6", "space_group": "P2_1/c", "property": "band gap", "method": {"name": "HSE06, without phonons or spin–orbit coupling", "program": "dft", "known_error": "In our tests on 44 magnetic insulators of 3d metals, HSE06 missed the measured gap, mostly an edge of absorption, by 0.7 eV on average, and was usually too wide."}, "notes": ["Whether the gap is direct is judged in the zone of the magnetic cell, which is twice as large as the crystal's primitive cell and folds its bands.", "The remaining notes are on the crystal's structure and ground state.", "r²SCAN can choose the wrong magnetic order, or give one to a crystal that really has none."], "values": {"band_gap_eV": 1.72, "gap_type": "indirect", "least_direct_gap_eV": 1.81}, "structure": {"cell": {"a": 6.456, "b": 7.115, "c": 11.352, "beta": 124.31}, "sites": [["La", "4e", 0.2149, 0.0964, 0.7488], ["Mn", "2a", 0, 0, 0], ["Ti", "2d", 0.5, 0, 0.5], ["S", "4e", 0.1386, 0.1827, 0.4495], ["S", "4e", 0.2716, 0.6971, 0.448], ["S", "4e", 0.3586, 0.0215, 0.2532]], "relaxed_in": "r²SCAN", "starting_structure": "a calculated one from the Alexandria database"}, "ground_state": {"method": "r²SCAN", "program": "dft", "energy_above_hull_meV_per_atom": 0, "band_gap_eV": 0.86, "magnetic_order": "antiferromagnetic"}, "run_times": {"this_property": ["HSE06 single point with band energies (40 atoms, 9 k-points, bands at 9 k-points, spin-polarised): 2.4 min on 32 vCPUs (AMD EPYC)."]}}